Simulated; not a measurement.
{"formula": "Sr2AgSbO6", "space_group": "P2_1/c", "property": "phonon spectrum", "method": {"name": "harmonic phonons by finite displacements in r²SCAN", "program": "The DFT code for the forces and phonopy 4.13 for the interpolation, with our own scripts for the force constants and sums", "known_error": "In our tests of r²SCAN on insulators without moments, the highest optical frequency at Γ, without any longitudinal shift, was typically 1.3% from the measured one (91 crystals) and the entropy at 298 K 1.2% (62), with nine in ten within about 6 and 4%, but one soft polar mode was 30% too low."}, "notes": ["The force constants are from frozen waves at 8 distinct wavevectors, on a superlattice that is at least 10 Å across.", "The LO–TO splitting is from Born charges and ε∞ found by perturbation theory with r²SCAN.", "The optical frequencies at Γ are without the shift of the longitudinal modes.", "The sums over the modes are given whether or not the crystal survives to each temperature, and leave out anharmonicity and thermal expansion.", "An instability between the calculated wavevectors could be missed, as could a weak one to a uniform strain.", "The Debye temperature is that of a Debye spectrum with the same mean frequency, and can lie far from the usual one, which rests on the sound waves.", "The dispersion's lines are in the reciprocal axes of the conventional cell, and run from Γ up to the wave that doubles the primitive cell. A point with * is interpolated, which is least sure for the lowest branches, and can make a real mode imaginary. At ζ = 0 the longitudinal modes have their shift for that direction.", "Wavevectors q are in the reciprocal axes of the conventional cell.", "The values leave out spin–orbit coupling.", "The remaining notes are on the crystal's structure and ground state.", "In our tests on oxides and fluorides of Cu or Ag that is beyond divalent, the gap in r²SCAN was typically 45 to 65% narrower than HSE06's, which may itself be too wide."], "values": {"has_imaginary_modes": false, "highest_frequency_cm-1": 734, "optical_frequencies_at_gamma_cm-1": [31, 77, 90, 114, 116, 117, 131, 132, 132, 136, 141, 148, 149, 160, 170, 170, 176, 179, 188, 190, 201, 220, 223, 254, 261, 262, 271, 284, 292, 308, 309, 310, 311, 325, 335, 354, 369, 387, 398, 401, 405, 424, 431, 437, 470, 574, 598, 600, 618, 626, 626, 626, 639, 677, 689, 694, 698], "highest_longitudinal_frequency_at_gamma_cm-1": 713, "frequencies_at_zone_boundary_cm-1": {"q = (0, 0, 1/2)": [33, 33, 50, 50, 68, 68, 96, 96, 128, 128, 131, 131, 139, 139, 153, 153, 165, 165, 174, 174, 199, 199, 202, 202, 216, 216, 260, 260, 274, 274, 284, 284, 309, 309, 310, 310, 329, 329, 363, 363, 392, 392, 405, 405, 427, 427, 473, 473, 590, 590, 599, 599, 626, 626, 654, 654, 692, 692, 697, 697], "q = (1/2, 0, 0)": [42, 47, 79, 82, 87, 100, 104, 108, 116, 122, 130, 131, 148, 149, 155, 156, 156, 163, 171, 177, 192, 198, 203, 204, 205, 225, 236, 237, 279, 281, 290, 291, 303, 307, 317, 319, 351, 352, 369, 378, 384, 401, 410, 423, 432, 446, 461, 465, 555, 591, 609, 610, 615, 615, 615, 652, 678, 693, 727, 734], "q = (0, 1/2, 1/2)": [64, 64, 73, 73, 99, 99, 110, 110, 130, 130, 131, 131, 137, 137, 168, 168, 171, 171, 182, 182, 193, 193, 200, 200, 252, 252, 259, 259, 285, 285, 297, 297, 301, 301, 322, 322, 362, 362, 367, 367, 369, 369, 414, 414, 425, 425, 440, 440, 576, 576, 613, 613, 614, 614, 648, 648, 681, 681, 722, 722], "q = (0, 1/2, 0)": [66, 66, 82, 82, 96, 96, 108, 108, 119, 119, 130, 130, 148, 148, 165, 165, 172, 172, 179, 179, 193, 193, 202, 202, 247, 247, 270, 270, 282, 282, 297, 297, 301, 301, 323, 323, 354, 354, 367, 367, 382, 382, 400, 400, 429, 429, 443, 443, 576, 576, 611, 611, 619, 619, 657, 657, 671, 671, 722, 722], "q = (1/2, 0, 1/2)": [66, 66, 76, 76, 81, 81, 115, 115, 118, 118, 139, 139, 142, 142, 146, 146, 165, 165, 174, 174, 186, 186, 210, 210, 216, 216, 236, 236, 280, 280, 291, 291, 307, 307, 315, 315, 352, 352, 376, 376, 408, 408, 411, 411, 425, 425, 466, 466, 570, 570, 609, 609, 615, 615, 639, 639, 685, 685, 730, 730], "q = (1/2, 1/2, 1/2)": [82, 82, 85, 85, 95, 95, 103, 103, 120, 120, 128, 128, 132, 132, 146, 146, 152, 152, 182, 182, 213, 213, 218, 218, 235, 235, 265, 265, 270, 270, 281, 281, 313, 313, 315, 315, 344, 344, 374, 374, 390, 390, 419, 419, 431, 431, 438, 438, 569, 569, 616, 616, 630, 630, 640, 640, 680, 680, 696, 696], "q = (1/2, 1/2, 0)": [86, 86, 93, 93, 99, 99, 105, 105, 117, 117, 122, 122, 127, 127, 150, 150, 153, 153, 183, 183, 212, 212, 225, 225, 231, 231, 264, 264, 268, 268, 280, 280, 311, 311, 317, 317, 347, 347, 359, 359, 410, 410, 412, 412, 426, 426, 440, 440, 569, 569, 613, 613, 628, 628, 642, 642, 681, 681, 696, 696]}, "dispersion_cm-1": {"(ζ, 0, 0)": {"ζ = 0": [0, 0, 0, 31, 77, 90, 114, 116, 117, 131, 132, 132, 136, 141, 148, 149, 161, 170, 170, 176, 179, 190, 190, 201, 221, 223, 254, 261, 262, 271, 284, 295, 308, 310, 311, 325, 333, 354, 369, 386, 387, 398, 401, 408, 424, 431, 444, 470, 574, 598, 600, 618, 626, 626, 639, 665, 689, 694, 698, 703], "ζ = 1/4*": [28, 41, 54, 55, 97, 99, 103, 111, 120, 123, 129, 130, 131, 136, 142, 149, 156, 171, 178, 184, 187, 189, 196, 213, 217, 230, 233, 239, 279, 285, 291, 295, 299, 303, 311, 323, 355, 361, 367, 372, 390, 396, 407, 414, 423, 428, 454, 487, 568, 591, 602, 604, 622, 622, 622, 664, 674, 693, 716, 725], "ζ = 1/2": [42, 47, 79, 82, 87, 100, 104, 108, 116, 122, 130, 131, 148, 149, 155, 156, 156, 163, 171, 177, 192, 198, 203, 204, 205, 225, 236, 237, 279, 281, 290, 291, 303, 307, 317, 319, 351, 352, 369, 378, 384, 401, 410, 423, 432, 446, 461, 465, 555, 591, 609, 610, 615, 615, 615, 652, 678, 693, 727, 734]}, "(0, ζ, 0)": {"ζ = 0": [0, 0, 0, 31, 77, 90, 115, 117, 129, 132, 132, 133, 136, 141, 148, 149, 160, 170, 170, 176, 179, 188, 190, 213, 220, 223, 254, 262, 262, 284, 292, 293, 309, 310, 311, 325, 335, 354, 369, 382, 387, 398, 405, 407, 424, 431, 437, 471, 574, 598, 600, 618, 626, 626, 638, 677, 688, 694, 698, 699], "ζ = 1/4*": [34, 52, 61, 80, 91, 91, 104, 106, 121, 128, 133, 135, 139, 139, 143, 164, 165, 166, 168, 181, 197, 200, 209, 215, 220, 226, 258, 263, 269, 275, 300, 302, 311, 315, 322, 322, 330, 355, 373, 378, 380, 389, 398, 408, 424, 431, 438, 461, 574, 589, 601, 605, 626, 629, 645, 672, 674, 683, 709, 718], "ζ = 1/2": [66, 66, 82, 82, 96, 96, 108, 108, 119, 119, 130, 130, 148, 148, 165, 165, 172, 172, 179, 179, 193, 193, 202, 202, 247, 247, 270, 270, 282, 282, 297, 297, 301, 301, 323, 323, 354, 354, 367, 367, 382, 382, 400, 400, 429, 429, 443, 443, 576, 576, 611, 611, 619, 619, 657, 657, 671, 671, 722, 722]}, "(0, 0, ζ)": {"ζ = 0": [0, 0, 0, 31, 77, 90, 114, 116, 117, 131, 132, 132, 136, 141, 148, 149, 161, 170, 170, 176, 179, 190, 201, 217, 223, 224, 258, 261, 262, 271, 284, 292, 308, 309, 311, 311, 325, 338, 354, 369, 387, 398, 401, 407, 424, 431, 470, 476, 574, 598, 600, 618, 626, 626, 639, 659, 689, 694, 695, 698], "ζ = 1/4*": [21, 23, 34, 38, 69, 91, 98, 108, 122, 131, 131, 134, 135, 141, 147, 158, 159, 168, 170, 178, 185, 193, 201, 214, 219, 220, 259, 261, 266, 275, 281, 290, 308, 309, 311, 311, 326, 334, 357, 367, 389, 396, 403, 406, 425, 430, 471, 475, 578, 598, 599, 607, 626, 626, 646, 658, 689, 694, 695, 698], "ζ = 1/2": [33, 33, 50, 50, 68, 68, 96, 96, 128, 128, 131, 131, 139, 139, 153, 153, 165, 165, 174, 174, 199, 199, 202, 202, 216, 216, 260, 260, 274, 274, 284, 284, 309, 309, 310, 310, 329, 329, 363, 363, 392, 392, 405, 405, 427, 427, 473, 473, 590, 590, 599, 599, 626, 626, 654, 654, 692, 692, 697, 697]}}, "density_of_states": {"bin_width_cm-1": 40, "percent_of_modes": [1, 5, 9, 12, 9, 7, 6, 9, 5, 7, 7, 3, 0, 0, 3, 7, 4, 4, 1]}, "mean_frequency_cm-1": 318, "mean_frequency_by_element_cm-1": {"Ag": 202, "Sr": 138, "Sb": 229, "O": 412}, "debye_temperature_of_the_mean_frequency_K": 610, "widest_gap_cm-1": 57, "branch_groups": [{"branches": 48, "range_cm-1": [0, 498], "kinetic_energy_percent": {"O": 51, "Sr": 25, "Ag": 12, "Sb": 12}}, {"branches": 12, "range_cm-1": [555, 734], "kinetic_energy_percent": {"O": 94}}], "zero_point_energy_meV_per_atom": 59.2, "vibrational_free_energy_meV_per_atom": {"50 K": 59, "100 K": 57, "200 K": 46, "298 K": 26, "600 K": -70, "1000 K": -255}, "vibrational_entropy_J_per_K_mol_atoms": {"50 K": 1.8, "100 K": 6.3, "200 K": 15.2, "298 K": 22.5, "600 K": 37.9, "1000 K": 50.1}, "isochoric_heat_capacity_J_per_K_mol_atoms": {"50 K": 3.8, "100 K": 9.4, "200 K": 16.5, "298 K": 20.0, "600 K": 23.4, "1000 K": 24.4}, "isochoric_specific_heat_at_298_K_J_per_g_K": 0.398, "mean_on_site_force_constant_N_per_m": {"Ag": 375, "Sr": 118, "Sb": 531, "O": 190}, "rms_displacement_along_one_axis_at_298_K_Å": {"Ag": 0.072, "Sr": 0.092, "Sb": 0.067, "O": 0.096}, "rms_displacement_along_one_axis_at_0_K_Å": {"Ag": 0.033, "Sr": 0.041, "Sb": 0.03, "O": 0.059}, "rms_displacement_by_axis_at_298_K_Å": {"Ag": {"a": 0.067, "b": 0.061, "c": 0.083}, "Sr": {"a": 0.086, "b": 0.095, "c": 0.096}, "Sb": {"a": 0.068, "b": 0.061, "c": 0.076}, "O": {"a": 0.097, "b": 0.096, "c": 0.102}}}, "structure": {"cell": {"a": 5.26, "b": 5.475, "c": 10.874, "beta": 115.37}, "sites": [["Ag", "2a", 0, 0, 0], ["Sr", "4e", 0.2836, 0.0154, 0.7586], ["Sb", "2d", 0.5, 0, 0.5], ["O", "4e", 0.2238, 0.0053, 0.3114], ["O", "4e", 0.2971, 0.7414, 0.0672], ["O", "4e", 0.3227, 0.2351, 0.067]], "relaxed_in": "r²SCAN", "starting_structure": "a calculated one from the Alexandria database"}, "ground_state": {"method": "r²SCAN", "program": "dft", "energy_above_hull_meV_per_atom": 46, "magnetic_order": "none"}, "notes_on_the_results": {"notes": ["The zone's boundary is listed only where a wave doubles the cell. The softest mode there has 52% of its kinetic energy on Sr, 20% on O, 14% on Sb and 14% on Ag, and moves the atoms mostly along b."]}, "run_times": {"this_property": ["r²SCAN single point (20 atoms, 96 k-points): 61 s on 4 vCPUs (Intel Xeon).", "r²SCAN single point, 145 runs: from 8 s (20 atoms, 96 k-points) to 96 s (40 atoms, 48 k-points) on 16 vCPUs, summing to 1.8 h.", "r²SCAN DFPT permittivity and Born charges with their ground state (20 atoms, 60 k-points, further k-points of its own for the field's response): 46 s on 16 vCPUs (Intel Xeon).", "phonopy, phonon spectrum and thermal properties from given force constants (20 atoms): 12 s on 4 vCPUs (Intel Xeon).", "phonopy, phonon density of states from given force constants (20 atoms): 4 s on 4 vCPUs (Intel Xeon).", "phonopy, phonon dispersion from given force constants (20 atoms): 2 s on 4 vCPUs (Intel Xeon).", "Together these used 29 vCPU-hours."]}}